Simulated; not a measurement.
{"what": "Modifying a surface, as before an etch: added O, on bare Pt(111)", "coverage": "18 O atoms in the cell, which is 22.5 per nm², or 3/2 for each (1×1) cell of the unreconstructed face", "series": "The coverage changes, through 1, 3, 4, 6, 9, 12, 18 and 24 in the cell.", "method": "Plane-wave PAW DFT in our DFT code, with a smooth cutoff centred on 570 eV, a shifted 4×4 mesh, a dipole correction, and Gaussian smearing of 0.2 eV, extrapolated to zero. Slabs and gases were relaxed in r²SCAN+rVV10. RPBE and rev-vdW-DF2 are single points on the r²SCAN+rVV10 structures and lattice, and of those only rev-vdW-DF2 has dispersion. The cell keeps the untreated lattice, so a modified layer can be strained. Energies have no zero-point, thermal or spin–orbit terms, and none is a barrier. Each slab's energy had a search for lower electronic states, spin-polarised ones included. Each gas is the lowest of a few shapes, in each functional's own lowest spin, which needn't be the measured ground state.", "starting_surface": "Pt₆₀, over 80.1 Å². The slab was cut from the bulk crystal, with 5 atomic layers. The lowest 2 are held at the bulk's places.", "search": "Basin hopping with short anneals, on the learned potentials PET-MAD-XS and PET-MAD-S (1.6), which have no spin, tried 22,183 structures, with the added atoms on the surface, in its bonds and beneath it. From the lowest, 200 more were tried on another learned potential. The lowest structures on like materials and at a lower coverage (repeated at other sites) were also tried here, first on a learned potential. The surface's own atoms could move, but none was added or lost. A structure didn't count if a molecule had come off, if two like added atoms had bonded, if one lay among the held atoms, or if it stood over 6 Å above the starting top. DFT calculated 20 of them and relaxed 5, with PET-MAD-S choosing the optimiser's steps. The lowest in this cell needn't be the real surface's form, nor one that it can reach.", "known_errors": "This kind's check against measurements passed for structures, and missed for energies and levels. In r²SCAN+rVV10, 25 bond lengths of adatoms on metals, Si and Ge were off by a mean 1.3% (0.03 Å), and the commonest site was right in all 30 layers, though for I on Ni(100) the lowest structure was a rebuilt one, and not the measured overlayer. It overbound H, O, Cl and I on metals by a mean 12% of the bond to the free atom (0.41 eV in 14 cases, against a mark of 8%), and by 28% in the four with a halogen. On those 14, rev-vdW-DF2 erred by 12% and RPBE by 5%. They take the lowest calculated coverage, which can be below the measured one. In r²SCAN+rVV10, eight changes of a work function, ionisation energy or electron affinity were off by a mean 38% (0.51 eV, against a mark of 25%), and 11 of 12 measured signs were right. The largest error was 87% (2.6 eV), for O on diamond, where the search found a rebuilt layer that the real surface needn't have. Against nine measured enthalpies of reactions among main-group gases, the bare electronic energies were off by a mean 2% (0.16 eV) in r²SCAN+rVV10, 8% in RPBE, 5% in rev-vdW-DF2 and 2% in HSE06. Against four of tungsten's fluorides, which also lack spin–orbit coupling, r²SCAN+rVV10 overbound by a mean 7% (0.9 eV). Removal energies haven't been checked against measurements, and aren't etch rates. They can jump by several eV between coverages, with how well the hole heals. Of about 1,600 whose remaining atoms another calculation also reached, a fifth were over 10% lower with the rest in its lowest known form. RPBE's removal energies can be far below the others'. In one test each on Si, TiN and HfO₂, relaxing the slabs in RPBE at its own volume raised them by 1, 5 and 19% (up to 0.65 eV), which closed under a fifth of that difference. A second search, twice as hard and from another seed, ended over 0.05 eV a cell above or below the first in 3 of 78 plain overlayers, and in 33 of 76 rebuilt layers. Those 33 differed by a median 3% of the mean reaction energy (0.04 eV), and four by over 10%. On the same structures and one k-point, VASP differed from our DFT code by a mean 0.7% in both 173 reaction energies (0.01 eV) and 100 removal energies (0.03 eV). Lower structures can still have been missed. A rebuilt layer's shift of levels depends on the structure that its search ended in, which all the methods share. In 76 such layers a second search moved it by a mean 22% (0.24 eV) in r²SCAN+rVV10, and by up to 2 eV, with a change of sign. It moved 78 plain overlayers' shifts by a mean 4%, and seven of those by 0.05 to 0.5 eV.", "doubts": ["Some of these results are doubtful; see the notes after them."], "lowest_structure_in_r²SCAN+rVV10": "Back bonds broken in the cell: 37. Added atoms that lie beneath a neighbour: 8. Atoms other than H, N, O, S and halogens that lie over 1.2 Å from the starting places that they best match: 9 Pt (up to 3.2 Å; 9 lifted by over 1.5 Å, and at most 2.4). With so many moved, another matching of the atoms could give far fewer broken and new bonds.", "reaction_energies_eV (negative is downhill)": [{"reaction": "1/2 O₂(g) → O(surface)", "mean_from_the_starting_surface": {"r²SCAN+rVV10": -0.85, "RPBE": -0.45, "rev-vdW-DF2": -0.81}, "methods_on_its_sign": "they agree", "mean_from_12_to_18_in_the_cell": {"r²SCAN+rVV10": -0.74, "RPBE": -0.54, "rev-vdW-DF2": -0.71}}, {"reaction": "O(g) → O(surface)", "mean_from_the_starting_surface": {"r²SCAN+rVV10": -3.69, "RPBE": -3.34, "rev-vdW-DF2": -3.89}, "methods_on_its_sign": "they agree"}, {"reaction": "H₂O(g) → O(surface) + H₂(g)", "mean_from_the_starting_surface": {"r²SCAN+rVV10": 1.63, "RPBE": 1.91, "rev-vdW-DF2": 1.62}, "methods_on_its_sign": "they agree"}], "taking_off_an_atom": {"about": "The energy to take one atom of the surface into the gas, alone or with ligands from within 5 Å. PET-MAD-S ranked up to 12 unlike atoms that have enough within that reach, mostly with only their own and the nearest others, and DFT relaxed what the easiest of those left behind. That had no further search, so each value is an upper bound on its reaction's energy in this cell. A lone atom was taken from a modified site. Bonds and moves are net changes, since a like atom can drop into the hole. Only these products were tried.", "from_this_surface": [{"leaves_as": "Pt(g)", "its_unpaired_electrons_in_r²SCAN+rVV10": 2, "energy_eV": {"r²SCAN+rVV10": 5.4, "RPBE": 4.46, "rev-vdW-DF2": 5.22}, "methods_on_the_sign": "they agree", "bonds_cut": {"Pt–Pt": 5, "Pt–O": 1}, "atoms_tried": 8, "largest_move_of_the_rest_Å": 0.53}, {"leaves_as": "PtO₂(g)", "its_unpaired_electrons_in_r²SCAN+rVV10": 0, "energy_eV": {"r²SCAN+rVV10": 5.79, "RPBE": 3.39, "rev-vdW-DF2": 4.66}, "methods_on_the_sign": "they agree", "bonds_cut": {"Pt–O": 8}, "net_bonds_gained_by_the_rest": {"Pt–O": 1, "Pt–Pt": -1}, "its_ligands": "It had 2 of its 2 ligands already.", "atoms_tried": 11, "largest_move_of_the_rest_Å": 1.1, "doubts": ["Some of these results are doubtful; see the notes after them."], "notes_on_the_results": {"doubts": ["It's magnetic in r²SCAN+rVV10 (2.0 μB over all atoms) but hardly or not at all in rev-vdW-DF2, so that may be r²SCAN's known excess of magnetism."]}}], "from_the_starting_surface": [{"leaves_as": "Pt(g)", "its_unpaired_electrons_in_r²SCAN+rVV10": 2, "energy_eV": {"r²SCAN+rVV10": 7.4, "RPBE": 5.82, "rev-vdW-DF2": 7.03}, "methods_on_the_sign": "they agree", "bonds_cut": {"Pt–Pt": 9}, "atoms_tried": 1, "largest_move_of_the_rest_Å": 0.11, "doubts": ["Some of these results are doubtful; see the notes after them."], "notes_on_the_results": {"doubts": ["It's magnetic in r²SCAN+rVV10 (11.0 μB over all atoms) but hardly or not at all in RPBE, so that may be r²SCAN's known excess of magnetism."]}}]}, "the_modified_layer": {"about": "All in r²SCAN+rVV10, as means over each group. For the surface's own atoms, two numbers are the values before and after the modification. Bonds are judged by distance. A back bond joins two of the starting surface's atoms, other than H and terminal groups, and counts as broken once it's 25% longer or another atom has gone into it. ICOHP (more negative for a stronger covalent bond, and not a bond energy) and the bond order ICOBI come from our DFT code's own, still provisional projection, and compare only between bonds of the same elements. Bader's charges are left out where their basins are in doubt. Löwdin's depend on the projection, and show only trends.", "added_atoms": [{"atoms": "10 O, bonded to 3 Pt", "height_over_those_Å": 0.92, "Bader_charge_e": -0.78, "Löwdin_charge_e": -0.67, "O–Pt": {"length_Å": 2.055, "range_Å": [1.99, 2.26], "ICOHP_eV": -3.18, "ICOBI": 0.45}}, {"atoms": "6 O, bonded to 3 Pt, with at least one of those over 0.6 Å above it", "height_over_those_Å": -0.89, "Bader_charge_e": -0.81, "Löwdin_charge_e": -0.69, "O–Pt": {"length_Å": 2.047, "ICOHP_eV": -3.21, "ICOBI": 0.46}}, {"atoms": "2 O, bonded to 4 Pt, with at least one of those over 0.6 Å above it", "height_over_those_Å": -0.22, "Bader_charge_e": -0.88, "Löwdin_charge_e": -0.73, "O–Pt": {"length_Å": 2.072, "range_Å": [2.03, 2.11], "ICOHP_eV": -2.72, "ICOBI": 0.34}}], "lowest_and_highest_added_atom_over_the_starting_top_Å": [-1.04, 3.3], "mean_distance_to_the_nearest_like_added_atom_Å": {"O": 2.56}, "the_surface's_atoms": [{"atoms": "5 Pt, bonded to 1 O of the added atoms", "rise_Å": -0.06, "Bader_charge_e": [0.0, 0.24], "change_of_Löwdin_charge_e": 0.18, "size_of_the_Hirshfeld_moment_μB": [0.23, 0], "back_bonds_an_atom": {"before": 10.8, "kept": 7.6, "broken": 3.2}, "kept_back_bonds": {"to": "Pt", "length_Å": [2.775, 2.767], "ICOHP_eV": [-1.04, -1.1], "ICOBI": [0.156, 0.188]}}, {"atoms": "3 lifted Pt, bonded to 5 O of the added atoms", "rise_Å": 2.18, "Bader_charge_e": [-0.05, 1.26], "change_of_Löwdin_charge_e": 1.1, "size_of_the_Hirshfeld_moment_μB": [0.18, 0], "back_bonds_an_atom": {"before": 9.0, "kept": 5.0, "broken": 4.0}, "kept_back_bonds": {"to": "Pt", "length_Å": [2.775, 3.054], "ICOHP_eV": [-1.17, -0.43], "ICOBI": [0.203, 0.103]}}, {"atoms": "6 lifted Pt, bonded to 6 O of the added atoms", "rise_Å": 2.31, "Bader_charge_e": [-0.05, 1.57], "change_of_Löwdin_charge_e": 1.36, "size_of_the_Hirshfeld_moment_μB": [0.18, 0], "back_bonds_an_atom": {"before": 9.0, "kept": 4.5, "broken": 4.5}, "kept_back_bonds": {"to": "Pt", "length_Å": [2.776, 3.185], "ICOHP_eV": [-1.17, -0.03], "ICOBI": [0.203, 0.027]}}], "broken_back_bonds_in_the_cell": 37, "the_cell's_net_and_summed_absolute_moments_μB": {"before": [14.55, 14.5]}}, "levels_eV": {"work_function_before_and_after": {"r²SCAN+rVV10": [5.79, 6.23], "RPBE": [5.5, 5.87], "rev-vdW-DF2": [5.93, 6.3]}, "its_change": {"r²SCAN+rVV10": 0.43, "RPBE": 0.37, "rev-vdW-DF2": 0.37}}, "other_structures": {"others_that_r²SCAN+rVV10_relaxed_to_within_0.01_to_0.2_eV_a_cell": 3}, "structure": {"about": "Relaxed in r²SCAN+rVV10, in Cartesian Å, and without its 36 deepest atoms.", "cell": [[9.615, 0.0, 0.0], [-4.807, 8.327, 0.0], [0.0, 0.0, 29.0]], "added": ["O 5.75 0.71 14.36", "O 2.68 0.68 14.29", "O 4.25 3.37 14.28", "O -0.55 6.19 14.26", "O 7.46 3.40 14.25", "O 1.06 3.42 14.22", "O 2.71 6.20 14.10", "O 5.80 6.22 14.10", "O 9.09 0.57 14.08", "O 0.98 7.16 12.48", "O -0.55 4.34 12.48", "O 4.25 1.56 12.47", "O 7.43 1.59 12.45", "O 5.91 4.32 12.44", "O -2.10 7.10 12.42", "O 1.07 1.60 12.40", "O 2.62 4.30 12.40", "O 1.65 2.88 10.01"], "others": ["Pt -0.58 8.07 13.41", "Pt 5.84 2.47 13.38", "Pt -2.14 5.26 13.38", "Pt 2.66 2.48 13.35", "Pt -0.54 2.48 13.32", "Pt 1.05 5.25 13.32", "Pt 2.67 8.05 13.28", "Pt 4.24 5.25 13.22", "Pt -3.75 8.03 13.18", "Pt 4.24 7.05 11.37", "Pt 6.28 5.47 10.72", "Pt 1.73 7.95 10.71", "Pt 3.25 5.65 8.92", "Pt 0.82 1.43 8.89", "Pt 3.30 2.81 8.88", "Pt 5.63 1.36 8.87", "Pt 0.78 4.27 8.85", "Pt -3.97 7.07 8.84", "Pt 8.12 0.11 8.82", "Pt -1.61 5.56 8.79", "Pt -1.61 2.82 8.78", "Pt 3.24 0.03 8.77", "Pt 5.58 4.09 8.75", "Pt 0.75 6.90 8.70"]}, "notes_on_the_results": {"doubts": ["Of the starting surface: It's magnetic in r²SCAN+rVV10 (14.5 μB over all atoms) but hardly or not at all in RPBE, so that may be r²SCAN's known excess of magnetism."]}, "run_times": ["r²SCAN+rVV10 relaxation of the starting surface in our DFT code, with other functionals' single points (60 atoms): 2,117 s on 16 vCPUs (AMD EPYC).", "r²SCAN+rVV10 relaxations of a gas in our DFT code, with other functionals' single points, 6 runs (1 to 3 atoms): 29 to 1,999 s each on 8 vCPUs (AMD EPYC).", "relaxations with the treatment undone, on the learned potential PET-MAD-S (1.6): 34 s on 32 vCPUs (AMD EPYC).", "r²SCAN+rVV10 relaxations of the surfaces that products leave behind, in our DFT code, with other functionals' single points, 2 runs (59 to 75 atoms): 1,170 to 6,235 s each on 32 vCPUs (AMD EPYC).", "basin hopping on the learned potentials PET-MAD-XS and PET-MAD-S (1.6), 2 runs (78 atoms): 2,030 to 2,809 s each on 16 vCPUs (AMD EPYC).", "random changes to structures, with no calculation: 7 s on 4 vCPUs (AMD EPYC).", "relaxations with a learned potential, and not DFT, 3 runs (78 atoms): 2 to 31 s each on one shared H100.", "r²SCAN+rVV10 relaxations of a coverage's candidates in our DFT code, with other functionals' single points (78 atoms): 8,700 s on 32 vCPUs (AMD EPYC)."]}